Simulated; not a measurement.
{"formula": "BiSbSe3", "space_group": "Pnma", "property": "Bader charges", "method": {"name": "r²SCAN+rVV10, with Bader's analysis of the density", "program": "our DFT code", "known_error": "In our tests on over 100 crystals, our DFT code's and VASP's mean charges of an element differed by 0.01 e in the median, and by about 0.3 e at most, in perchlorates, where our DFT code's match a calculation with all the electrons."}, "notes": ["Sites are numbered by element in the order of the structure's list, and are given only where an element's atoms differ by 0.05 e or more.", "A Bader charge is not an oxidation state: in a salt it's usually smaller, and in an alloy it also counts how the atoms share the space.", "Our own script averages the atoms' charges, and gives any maximum of the density on a bond between two like atoms of a non-metal or metalloid to those atoms.", "The values leave out spin–orbit coupling.", "The remaining notes are on the crystal's structure and ground state.", "The ground state's band edges weren't searched for again with spin–orbit coupling, so its gap with that may be too wide. The ground state's two gaps alone don't show whether spin–orbit coupling has inverted the bands.", "Without spin–orbit coupling, the gap in r²SCAN+rVV10 of a compound of Pb, Bi or Po can be far wider than the real one, as it is in PbTe and Bi₂Te₃.", "With spin–orbit coupling a gap in r²SCAN+rVV10 is usually too narrow, unless the bands are inverted, so it needn't be nearer the real one than the gap without."], "values": {"mean_charges_e": {"Bi": 1.13, "Sb": 1.01, "Se": -0.72}, "charges_of_unlike_sites_e": {"Se1": -0.76, "Se2": -0.65, "Se3": -0.74}, "mean_basin_volumes_Å3": {"Bi": 24.6, "Sb": 24.8, "Se": 33.0}}, "structure": {"cell": {"a": 10.868, "b": 4.076, "c": 13.413}, "sites": [["Bi", "4c", 0.163, 0.25, 0.0378], ["Sb", "4c", 0.0363, 0.25, 0.6367], ["Se", "4c", 0.1457, 0.25, 0.4605], ["Se", "4c", 0.3183, 0.25, 0.2102], ["Se", "4c", 0.4741, 0.25, 0.6293]], "relaxed_in": "r²SCAN+rVV10", "starting_structure": "a calculated one from the Alexandria database"}, "ground_state": {"method": "r²SCAN+rVV10", "program": "our DFT code", "energy_above_hull_meV_per_atom": 13, "magnetic_order": "none"}, "notes_on_the_results": {"notes": ["The remaining notes are on the crystal's structure and ground state.", "Another structure of this formula, one from the Materials Project in space group Pnma too but with its atoms arranged differently, lies 8 meV per atom below the crystal."]}, "run_times": {"this_property": ["Our DFT code, r²SCAN+rVV10 single point with Bader charges (20 atoms, 72 k-points): 17 s on 16 vCPUs (AMD EPYC)."]}}